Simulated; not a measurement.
{"formula": "MgCdS2", "space_group": "I-42d", "property": "Raman spectrum", "method": {"name": "harmonic modes at Γ, from force constants, Born charges and Raman tensors by perturbation theory in r²SCAN, with Placzek's formula for a powder's areas at 532 nm and 300 K, off resonance", "program": "The DFT code, with our own scripts for the modes, their symmetries and their areas", "known_error": "In our tests on 40 insulators, half of 110 measured Raman lines were met within 1.4%, and nine in ten within 7%; the line of largest area was the one that is measured strongest in 8 of 10 crystals (whose spectra we took from memory), and no efficiency was set against a measured one."}, "notes": ["Strongest means of largest area. Widths aren't calculated, and a narrow line may stand taller.", "Only a few kinds of bond are examined in naming a mode's motion, so it may also stretch others.", "Stability away from Γ wasn't calculated.", "The remaining notes are on the crystal's structure and ground state.", "The gap in r²SCAN is typically 20 to 30% too narrow, by our tests."], "caution": "Some of these results are doubtful; see the notes after them.", "structure": {"cell": {"a": 5.763, "c": 11.54}, "sites": [["Mg", "4a", 0, 0, 0], ["Cd", "4b", 0, 0, 0.5], ["S", "8d", 0.2351, 0.25, 0.125]], "relaxed_in": "r²SCAN", "starting_structure": "a calculated one from the Alexandria database"}, "values": {"lines_allowed_by_symmetry": 13, "strongest_line_cm-1": 99, "strongest_line_percent_of_area": 42, "strongest_line_efficiency_1e-9_per_cm_per_sr": 91, "total_efficiency_1e-9_per_cm_per_sr": 220, "lines": [{"frequency_cm-1": 68, "symmetry": "E", "area_percent_of_strongest": 17, "kinetic_energy_and_motion": "Cd 82%"}, {"frequency_cm-1": 84, "symmetry": "B1", "area_percent_of_strongest": 1, "kinetic_energy_and_motion": "Cd 82%"}, {"frequency_cm-1": 99, "symmetry": "B2", "area_percent_of_strongest": 100, "kinetic_energy_and_motion": "S 34%, Cd 33%, Mg 33%"}, {"frequency_cm-1": 130, "symmetry": "E", "area_percent_of_strongest": 56, "kinetic_energy_and_motion": "S 42%, Mg 37%, Cd 22%"}, {"frequency_cm-1": 206, "symmetry": "E", "area_percent_of_strongest": 1, "kinetic_energy_and_motion": "S 44%, Mg 28%, Cd 28%; stretches Cd–S"}, {"frequency_cm-1": 245, "symmetry": "B1", "area_percent_of_strongest": 4, "kinetic_energy_and_motion": "S 50%, Mg 32%, Cd 18%; stretches Cd–S"}, {"frequency_cm-1": 260, "symmetry": "B2", "area_percent_of_strongest": 3, "kinetic_energy_and_motion": "S 83%; stretches Cd–S"}, {"frequency_cm-1": 260, "symmetry": "E", "area_percent_of_strongest": 4, "kinetic_energy_and_motion": "S 85%; stretches Cd–S"}, {"frequency_cm-1": 273, "symmetry": "A1", "area_percent_of_strongest": 41, "kinetic_energy_and_motion": "S 100%; stretches Cd–S"}, {"frequency_cm-1": 320, "symmetry": "E", "area_percent_of_strongest": "<1", "kinetic_energy_and_motion": "Mg 64%, S 36%; stretches Mg–S"}, {"frequency_cm-1": 340, "symmetry": "E", "area_percent_of_strongest": "<1", "kinetic_energy_and_motion": "Mg 53%, S 47%; stretches Mg–S"}, {"frequency_cm-1": 341, "symmetry": "B1", "area_percent_of_strongest": 7, "kinetic_energy_and_motion": "Mg 61%, S 39%; stretches Mg–S"}, {"frequency_cm-1": 350, "symmetry": "B2", "area_percent_of_strongest": "<1", "kinetic_energy_and_motion": "S 51%, Mg 49%; stretches Mg–S"}], "optical_modes_by_where_symmetry_allows_them": {"Raman": "A1 + 3B1", "Raman and infrared": "3B2 + 6E", "neither Raman nor infrared": "2A2"}, "mean_electronic_permittivity": 4.5}, "ground_state": {"method": "r²SCAN", "program": "dft", "energy_above_hull_meV_per_atom": 16, "magnetic_order": "none"}, "notes_on_the_results": {"notes": ["In the vibration at 99 cm⁻¹, with the largest move of an atom taken as 0.1 Å, the first-order changes of length include −0.03 to +0.03 Å for Cd–S (2.55 Å long).", "With a least direct gap of only 2.71 eV in r²SCAN, the Raman strengths are rough, and in our test a gap of 1.2 eV gave ZnO the wrong strongest line. They grow fast as a gap narrows, so any error in the gap shows in them, and a laser of 2.33 eV that is near the real gap, or above it, gives other strengths, by resonance.", "Polar modes are given at their transverse frequencies, with only the Raman area that is scattered within about 15 cm⁻¹ of those. Their longitudinal and oblique waves scatter at other frequencies, up to 395 cm⁻¹, and are left out of the lines, the total and the shares."]}, "run_times": {"this_property": ["r²SCAN DFPT Γ-point phonons, permittivity and Born charges with their ground state (8 atoms, 75 k-points, further k-points of its own for the field's response): 14 s on 16 vCPUs (AMD EPYC).", "r²SCAN DFPT Raman tensors and χ⁽²⁾ with their ground state (8 atoms, 4×4×4 k-mesh, 7×7×7 k-mesh for the density and further k-points of its own for the field's response): 1.9 min on 16 vCPUs (Intel Xeon).", "Together these used 34 vCPU-minutes."]}}